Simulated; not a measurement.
{"formula": "Fe10AlB3", "space_group": "Fm-3m", "property": "magnetocrystalline anisotropy and orbital moments", "method": {"name": "r²SCAN with spin–orbit coupling, by second variation with a local stand-in for r²SCAN's exchange–correlation kernel in the spins' response", "program": "dft", "known_error": "We haven't tested its orbital moments against measurements."}, "notes": ["Orbital moments are means over a site's atoms, within atomic spheres, in second variation, and positive where parallel to the atom's spin.", "The finest k-mesh has 125 points, with 166 empty bands and a smearing of 0.1 eV.", "An element's sites are numbered as they come in the structure.", "The remaining notes are on the crystal's structure and ground state.", "r²SCAN puts the magnetic metals Cr, Fe and Co too low in energy beside many of their compounds, so one that has been made can seem unstable, most of all where that element is among its competing phases.", "r²SCAN can give a metal moments that are too large, or that the real one lacks, and can choose the wrong order."], "values": {"anisotropy_constant_MJ_per_m3": null, "spin_magnetisation_T": 1.83, "orbital_moments_μB": {"spins along a": {"Fe1": 0.05, "Fe2": 0.049, "Al": 0.003}}}, "structure": {"cell": {"a": 10.638}, "sites": [["Fe", "32f", 0.3852, 0.3852, 0.3852], ["Fe", "48h", 0, 0.1697, 0.1697], ["Al", "8c", 0.25, 0.25, 0.25], ["B", "24e", 0.2735, 0, 0]], "relaxed_in": "r²SCAN", "starting_structure": "a calculated one from the Alexandria database"}, "ground_state": {"method": "r²SCAN", "program": "dft", "energy_above_hull_meV_per_atom": 90, "magnetic_order": "ferromagnetic"}, "notes_on_the_results": {"notes": ["Spin–orbit coupling is added to the collinear state by second variation. In r²SCAN the spin moments within atomic spheres are Fe1 2.25, Fe2 2.59, Al −0.10, B −0.22 μB.", "The crystal and its order are cubic, so to second order in the coupling no direction is favoured. The fourth-order constant that is left isn't calculated. In a metal it is usually some hundredths of a MJ/m³, but can be much more where an atom has a large orbital moment."]}, "run_times": {"this_property": ["r²SCAN single point with force-theorem magnetic anisotropy (28 atoms, 5×5×5 k-mesh, spin-polarised): 44 s on 16 vCPUs (AMD EPYC)."]}}